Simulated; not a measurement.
{"formula": "ThPd3", "space_group": "P6_3/mmc", "property": "Bader charges", "method": {"name": "r²SCAN, with Bader's analysis of the density", "program": "our DFT code", "known_error": "In our tests on over 100 crystals, our DFT code's and VASP's mean charges of an element differed by 0.01 e in the median, and by about 0.3 e at most, in perchlorates, where our DFT code's match a calculation with all the electrons."}, "notes": ["A Bader charge is not an oxidation state: in a salt it's usually smaller, and in an alloy it also counts how the atoms share the space.", "Our own script averages the atoms' charges, and gives any maximum of the density on a bond between two like atoms of a non-metal or metalloid to those atoms.", "Electrons between the atoms, as in an electride, count as an atom's unless the density has a maximum there.", "The values leave out spin–orbit coupling."], "structure": {"cell": {"a": 5.877, "c": 9.901}, "sites": [["Th", "2a", 0, 0, 0], ["Th", "2c", "1/3", "2/3", 0.25], ["Pd", "6g", 0.5, 0, 0], ["Pd", "6h", 0.8256, 0.6512, 0.25]], "relaxed_in": "r²SCAN", "starting_structure": "a calculated one from the Materials Project"}, "values": {"mean_charges_e": {"Th": 1.83, "Pd": -0.61}, "mean_basin_volumes_Å3": {"Th": 19.2, "Pd": 18.3}}, "ground_state": {"method": "r²SCAN", "program": "our DFT code", "energy_above_hull_meV_per_atom": 0, "magnetic_order": "none"}, "run_times": {"this_property": ["Our DFT code, r²SCAN single point with Bader charges (16 atoms, 405 k-points): 38 s on 4 vCPUs (AMD EPYC)."]}}